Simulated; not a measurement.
{"formula": "HfMn6GaSn5", "space_group": "P-6m2", "property": "Bader charges", "method": {"name": "r²SCAN, with Bader's analysis of the density", "program": "our DFT code", "known_error": "In our tests on over 100 crystals, our DFT code's and VASP's mean charges of an element differed by 0.01 e in the median, and by about 0.3 e at most, in perchlorates, where our DFT code's match a calculation with all the electrons."}, "notes": ["Sites are numbered by element in the order of the structure's list, and are given only where an element's atoms differ by 0.05 e or more.", "A Bader charge is not an oxidation state: in a salt it's usually smaller, and in an alloy it also counts how the atoms share the space.", "Our own script averages the atoms' charges, and gives any maximum of the density on a bond between two like atoms of a non-metal or metalloid to those atoms.", "Electrons between the atoms, as in an electride, count as an atom's unless the density has a maximum there.", "The values leave out spin–orbit coupling.", "The remaining notes are on the crystal's structure and ground state.", "r²SCAN puts grey tin, the reference for Sn, about 0.1 eV per atom too far below white tin, the metal (against the real difference in Mehl et al., arXiv:2010.07168). So a metal's formation energy can be about 0.1 eV too high for each Sn atom, as our fit to measured intermetallics also finds, with a wide scatter. That changes its energy above the hull only where elemental Sn is a competing phase.", "A non-collinear magnetic order, of which none was calculated, may be lower.", "r²SCAN can give a metal moments that are too large, or that the real one lacks, and can choose the wrong order.", "r²SCAN's large moments on Mn made several metals' volumes over 5% too large in our tests."], "caution": "The crystal's structure or ground state is in some doubt; see the notes after the results.", "structure": {"cell": {"a": 5.484, "c": 8.979}, "sites": [["Hf", "1a", 0, 0, 0], ["Mn", "6n", 0.4968, 0.5032, 0.2392], ["Ga", "1c", "1/3", "2/3", 0], ["Sn", "1d", "1/3", "2/3", 0.5], ["Sn", "1e", "2/3", "1/3", 0], ["Sn", "1f", "2/3", "1/3", 0.5], ["Sn", "2g", 0, 0, 0.3291]], "relaxed_in": "r²SCAN", "starting_structure": "a calculated one, made by putting other elements into a structure from the Materials Project or the Crystallography Open Database and relaxing it with the learned potential PET-OMat"}, "values": {"mean_charges_e": {"Hf": 1.39, "Mn": 0.24, "Ga": -0.6, "Sn": -0.45}, "charges_of_unlike_sites_e": {"Sn1": -0.14, "Sn2": -0.86, "Sn3": -0.26, "Sn4": -0.49}, "mean_basin_volumes_Å3": {"Hf": 17.1, "Mn": 13.6, "Ga": 18.5, "Sn": 23.3}}, "ground_state": {"method": "r²SCAN", "program": "our DFT code", "energy_above_hull_meV_per_atom": 24, "magnetic_order": "antiferromagnetic"}, "notes_on_the_results": {"notes": ["The remaining notes are on the crystal's structure and ground state.", "In its magnetic order, a distortion strains the crystal by up to 0.3% and shifts atoms by up to 0.08 Å, which is averaged out in the structure that is given."]}, "run_times": {"this_property": ["Our DFT code, r²SCAN single point with Bader charges (26 atoms, 300 k-points, spin-polarised): 5.4 min on 16 vCPUs (AMD EPYC)."]}}